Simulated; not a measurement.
{"formula": "AuNbF10", "space_group": "P-1", "property": "band gap", "method": {"name": "HSE06, without phonons or spin–orbit coupling, but for the values that name the coupling", "program": "dft", "known_error": "In our one test on a compound with trivalent Cu, Ag or Au, the mixed-valent AgO, HSE06's gap was a few tenths of an eV narrower than the measured one, though it often overstates other metals' gaps between d levels."}, "notes": ["If this gap lies between the filled and the empty d levels of Au, excitations within that shell can absorb light far below it.", "The change that spin–orbit coupling makes to the gap is from HSE06 made self-consistent with it.", "Coordinates of k are in the reciprocal axes of the conventional cell."], "structure": {"cell": {"a": 5.687, "b": 6.938, "c": 9.418, "alpha": 85.34, "beta": 71.9, "gamma": 77.2}, "sites": [["Au", "2i", 0.0396, 0.2302, 0.3012], ["Nb", "2i", 0.3243, 0.1416, 0.7724], ["F", "2i", -0.0035, 0.2581, 0.859], ["F", "2i", 0.0906, 0.6858, 0.4976], ["F", "2i", 0.1696, 0.136, 0.1007], ["F", "2i", 0.1755, 0.9662, 0.6502], ["F", "2i", 0.218, 0.5814, 0.7481], ["F", "2i", 0.2504, 0.4133, 0.2585], ["F", "2i", 0.3007, 0.0291, 0.3534], ["F", "2i", 0.343, 0.9037, 0.8737], ["F", "2i", 0.3901, 0.2429, 0.5808], ["F", "2i", 0.5001, 0.7285, 0.1502]], "relaxed_in": "r²SCAN+rVV10", "starting_structure": "a guess, made by putting other elements into another crystal's structure, and relaxing or resizing it with learned potentials"}, "values": {"band_gap_eV": 3.94, "gap_type": "indirect", "valence_top_at": "zone-boundary point k = (0, 0.5, 0)", "conduction_bottom_at": "zone-boundary point k = (0.5, 0.5, 0.5)", "least_direct_gap_eV": 3.97, "least_direct_gap_at": "zone-boundary point k = (0.5, 0.5, 0.5)", "band_gap_with_spin_orbit_eV": 3.93, "gap_type_with_spin_orbit": "indirect, but nearly direct", "least_direct_gap_with_spin_orbit_eV": 3.95}, "ground_state": {"method": "r²SCAN+rVV10", "program": "dft", "energy_above_hull_meV_per_atom": 0, "band_gap_eV": 2.31, "band_gap_with_spin_orbit_eV": 2.29, "magnetic_order": "none"}, "notes_on_the_results": {"notes": ["In hindsight, the test on AgO probably shows no error of HSE06's."]}, "run_times": {"this_property": ["HSE06 single point with band energies, 2 runs (24 atoms): 25 s (12 k-points, bands at 1 k-point) and 51 s (32 k-points, bands at 4 k-points) on 16 vCPUs (AMD EPYC).", "HSE06+SOC single point with band energies (24 atoms, 12 k-points, bands at 1 k-point): 1.7 min on 32 vCPUs (AMD EPYC).", "Together these used 74 vCPU-minutes."]}}